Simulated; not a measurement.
{"material": "amorphous In₇₀Ge₃₀ oxide", "nominal_atomic_percent": {"Ge": 11.32, "In": 26.42, "O": 62.26}, "how_its_cells_were_made": "The learned potential PET-MAD-S 1.6 cooled 6 melts of about 98 atoms (starting temperature 3300 to 3800 K) at 72 to 83 K/ps, with its pressure corrected to DFT's, to 45% of their starting temperature, and then to 300 K in a few ps. VASP, in r²SCAN+rVV10 without spin, then relaxed each glass's atoms and volume at 0 K. Springs kept the hot anions from pairing. So fast a quench leaves more disorder than a real glass has, and the composition may really crystallise or unmix.", "cell": "Number 2 of 6. One cell's values scatter about the glass's.", "atoms_in_the_cell": {"Ge": 11, "In": 26, "O": 61}, "structure": {"method": "A learned potential's quench, last relaxed in r²SCAN+rVV10 by our DFT code.", "cubic_cell_side_angstrom": 10.841, "positions_angstrom": {"Ge": [[5.47, 4.51, 4.91], [2.51, 2.58, 8.78], [6.17, 7.67, 8.6], [1.14, 3.12, 6.21], [8.99, 7.6, 7.74], [10.67, 0.84, 10.19], [5.21, 0.14, 4.45], [8.99, 2.23, 6.01], [2.55, 4.19, 1.03], [2.66, 10.64, 10.54], [10.32, 3.35, 8.79]], "In": [[8.31, 9.88, 5.22], [5.64, 2.39, 7.38], [7.67, 10.66, 8.51], [4.18, 10.51, 7.79], [0.77, 6.06, 8.85], [5.47, 9.59, 0.48], [7.75, 5.02, 7.48], [5.73, 7.65, 5.53], [7.84, 4.64, 3.21], [5.05, 4.78, 9.61], [3.16, 7.47, 10.49], [2.44, 0.92, 2.38], [10.39, 7.03, 4.79], [2.43, 5.7, 4.43], [2.8, 7.8, 6.75], [7.98, 7.93, 2.25], [2.92, 8.57, 2.96], [5.12, 5.78, 1.83], [0.16, 6.23, 1.63], [8.12, 0.71, 2.04], [7.77, 3.26, 10.83], [5.31, 2.22, 1.66], [0.4, 9.91, 7.74], [10.57, 3.38, 3.17], [0.25, 0.13, 4.47], [0.25, 9.36, 1.1]], "O": [[4.99, 8.58, 7.37], [4.13, 3.37, 8.47], [9.12, 6.34, 6.5], [6.84, 3.83, 8.94], [9.77, 0.1, 0.73], [6.23, 9.55, 4.78], [6.1, 6.39, 7.24], [3.14, 0.97, 9.19], [3.69, 10.51, 3.7], [1.43, 0.99, 0.5], [9.01, 3.22, 7.49], [3.24, 5.24, 2.58], [6.11, 1.11, 3.31], [8.91, 3.31, 4.65], [9.1, 0.36, 3.81], [1.22, 6.67, 5.97], [1.24, 7.16, 3.24], [1.05, 4.1, 4.8], [1.19, 6.76, 10.79], [9.76, 7.85, 1.26], [6.88, 1.4, 0.52], [7.95, 0.89, 6.4], [9.91, 4.94, 9.42], [2.34, 9.8, 6.99], [7.98, 8.95, 7.16], [0.69, 4.16, 7.6], [2.01, 3.67, 10.11], [4.5, 7.88, 1.59], [1.2, 9.95, 2.96], [2.29, 9.14, 0.87], [0.66, 1.91, 8.83], [9.56, 2.39, 10.15], [5.26, 6.85, 9.85], [4.05, 0.31, 0.93], [3.63, 5.38, 0.21], [0.97, 10.13, 9.76], [1.0, 1.79, 3.53], [9.8, 5.5, 3.29], [10.74, 1.77, 6.04], [6.65, 9.13, 9.59], [3.32, 2.75, 1.71], [2.46, 2.29, 6.94], [7.08, 9.67, 1.76], [0.87, 4.26, 1.6], [10.43, 9.58, 5.83], [8.69, 3.1, 1.97], [10.59, 7.93, 8.31], [6.54, 3.71, 6.1], [7.89, 6.89, 8.91], [9.65, 0.08, 8.78], [3.9, 4.69, 5.55], [2.69, 6.75, 8.5], [3.84, 9.44, 9.75], [5.87, 4.02, 0.62], [5.8, 3.86, 3.29], [7.17, 6.11, 1.83], [5.88, 0.74, 8.53], [6.42, 5.98, 4.51], [3.72, 7.6, 4.8], [8.68, 8.08, 4.2], [4.82, 0.87, 6.01]]}}, "density": {"method": "The volume that VASP's r²SCAN+rVV10 gave after the learned potential's quench.", "known_error": "It was 4% from the measured density (root mean square) in 45 oxide glasses and dense films.", "g_per_cm3": 6.2}, "thermal_conductivity": {"method": "Calculated by the harmonic theory of Allen and Feldman, in r²SCAN+rVV10 without spin, by our plane-wave PAW DFT code. That relaxed the cell's atoms again at its volume, to 0.003 eV/Å, and found its force constants by perturbation theory, at 500 eV and Γ. They were interpolated to 4×4×4 wavevectors, with the long-ranged forces of the Born charges. A mode's diffusivity sums its couplings to the others by the heat flux, and we gave that sum's delta function a Gaussian's standard deviation of 1.1 meV, which is four spacings of the lower half of the modes. The modes have Bose–Einstein statistics, and the structure is frozen at every temperature. Anharmonicity, the long free paths of sound waves, any electrons' heat and a film's interfaces are left out.", "known_error": "It usually reads low, and it failed its check on films. For about 55 bulk oxide glasses at room temperature, it gave a median 0.8 of the measured value, and 0.65 to 1.1 for eight in ten. About a quarter of those were measured as diffusivities, which we multiplied by our own heat capacities. For 19 oxide and nitride films the median was 0.8 too, but that range was 0.5 to 1.6, and it predicted the changes between one laboratory's films no better than assuming none. In–Zn and In–Ga–Zn oxides read 0.45 to 0.75, and no oxide of Hf or Zr could be checked. Other temperatures are nearly unchecked, and the cold values can be much lower still, as Si₃N₄'s was at 100 K.", "at_300_k_w_per_m_k": 0.712, "along_x_y_and_z_at_300_k_w_per_m_k": [0.735, 0.738, 0.664], "by_temperature_w_per_m_k": {"100 K": 0.401, "150 K": 0.524, "200 K": 0.61, "250 K": 0.67, "300 K": 0.712, "400 K": 0.764, "500 K": 0.793, "600 K": 0.81}}, "dielectric_response": {"method": "Perturbation theory in r²SCAN+rVV10 by our DFT code, on a shifted 2×2×2 mesh, with the ions' part from the harmonic modes at Γ. One soft mode can dominate that part in a cell.", "known_error": "These weren't themselves checked against measurements. In 356 oxide cells both constants were a median 2% above those of a method in VASP, whose static constant erred by about 25% against measured oxides. That one was 1.6 to 1.8 times too high for five of nine films with much La or Zr, and only 0.4 to 0.6 of the four highest measured constants, those of Nb₂O₅, SrTa₂O₆, LaLuO₃ and a bismuth borate.", "electronic_dielectric_constant": 4.06, "static_dielectric_constant": 13.7, "mean_born_charges_e": {"Ge": 3.59, "In": 3.27, "O": -2.04}}, "run_times": ["r²SCAN+rVV10 relaxation, perturbation theory with a field and Allen–Feldman sums in our DFT code (98 atoms): 666 s on 16 vCPUs (AMD EPYC)."]}